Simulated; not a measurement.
{"formula": "SrLuCuSe3", "space_group": "Cmcm", "property": "band gap", "method": {"name": "HSE06, without phonons or spin–orbit coupling, but for the values that name the coupling", "program": "dft", "known_error": "In our tests on 80 compounds of Cu or Ag, HSE06 missed the measured gap by 0.35 eV on average, and was usually too narrow."}, "notes": ["Coordinates of k are in the reciprocal axes of the conventional cell."], "values": {"band_gap_eV": 1.94, "gap_type": "indirect", "valence_top_at": "Γ", "conduction_bottom_at": "zone-boundary point k = (0, 1, 0)", "least_direct_gap_eV": 2.18, "least_direct_gap_at": "zone-boundary point k = (0, 1, 0)", "band_gap_with_spin_orbit_eV": 1.88}, "structure": {"cell": {"a": 4.045, "b": 13.523, "c": 10.428}, "sites": [["Sr", "4c", 0, 0.2486, 0.25], ["Lu", "4a", 0, 0, 0], ["Cu", "4c", 0, 0.5288, 0.25], ["Se", "4c", 0, 0.923, 0.25], ["Se", "8f", 0, 0.3633, 0.563]], "relaxed_in": "r²SCAN", "starting_structure": "a calculated one from the Materials Project"}, "ground_state": {"method": "r²SCAN", "program": "dft", "energy_above_hull_meV_per_atom": 0, "band_gap_eV": 1.37, "magnetic_order": "none"}, "notes_on_the_results": {"notes": ["The gap with spin–orbit coupling is HSE06's, less the 0.06 eV that the coupling takes from the gap in r²SCAN on this structure."]}, "run_times": {"this_property": ["HSE06 single point with band energies (12 atoms, 81 k-points, bands at 3 k-points): 67 s on 16 vCPUs (AMD EPYC).", "r²SCAN+SOC single point with band energies (12 atoms, 48 k-points, with a search for the band edges over many further k-points): 38 s on 16 vCPUs (AMD EPYC).", "Together these used 28 vCPU-minutes.", "Of these, the runs added for a study of the band edges with spin–orbit coupling (methods run: r²SCAN+SOC) used 10 vCPU-minutes.", "A calculation may also rest on runs that weren't added for it."]}}